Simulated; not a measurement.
{"formula": "Sr3S2I2", "space_group": "C2/m", "property": "effective masses", "method": {"name": "r²SCAN+rVV10 without spin–orbit coupling or phonons, as the bare bands' conductivity masses, averaged over each edge's carriers at 300 K", "program": "The DFT code and BoltzTraP2 26.3.1", "known_error": "In our tests against HSE06 with spin–orbit coupling, r²SCAN's mean masses were 8% off for the electrons of 12 semiconductors and 13% off for the holes of nine, which were mostly too light."}, "notes": ["A carrier's mass is the harmonic mean over directions.", "The distance to the next band is the least at one k-point, among the states within 0.1 eV of the edge.", "Spin–orbit coupling on its heavy atoms can change the masses markedly.", "Coordinates of k are in the reciprocal axes of the conventional cell.", "The remaining notes are on the crystal's structure and ground state.", "The gap in r²SCAN+rVV10 is typically 20 to 30% too narrow, by our tests."], "structure": {"cell": {"a": 14.441, "b": 4.281, "c": 8.089, "beta": 97.75}, "sites": [["Sr", "2a", 0, 0, 0], ["Sr", "4i", 0.234, 0, 0.7757], ["S", "4i", 0.3691, 0, 0.0828], ["I", "4i", 0.1226, 0, 0.3832]], "relaxed_in": "r²SCAN+rVV10", "starting_structure": "a calculated one from the Alexandria database"}, "values": {"electron_mass_mₑ": 0.58, "electron_masses_by_direction_mₑ": {"along b": 0.36, "at 16° from a": 0.5, "at 16° from the normal to the ab plane": 2.2}, "electron_density_of_states_mass_mₑ": 0.72, "effective_density_of_conduction_states_at_300_K_per_cm3": 1.5e+19, "conduction_bottom_at": "zone-boundary point k = (1, 0, 0)", "distance_to_the_next_conduction_band_eV": 1.29, "hole_mass_mₑ": 1.5, "hole_masses_by_direction_mₑ": {"at 2° from the normal to the bc plane": 0.98, "along b": 1.5, "at 2° from c": 3.7}, "hole_density_of_states_mass_mₑ": 1.6, "effective_density_of_valence_states_at_300_K_per_cm3": 5.1e+19, "valence_top_at": "Γ", "distance_to_the_next_valence_band_eV": 0.0}, "ground_state": {"method": "r²SCAN+rVV10", "program": "dft", "energy_above_hull_meV_per_atom": 64, "magnetic_order": "none"}, "run_times": {"this_property": ["r²SCAN+rVV10 single point with band energies (7 atoms, 48 k-points, bands at 58 k-points): 17 s on 4 vCPUs (Intel Xeon).", "r²SCAN+rVV10 single point with band energies, 5 runs (7 atoms, 48 k-points): from 4 s (bands at 254 k-points) to 23 s (bands at 320 k-points) on 16 vCPUs, summing to 47 s.", "BoltzTraP2, band interpolation and Boltzmann transport (7 atoms, 5 bands, 701 irreducible k-points): 26 s on 4 vCPUs (Intel Xeon).", "Together these used 15 vCPU-minutes."]}}